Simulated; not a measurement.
{"formula": "Zn2OS", "space_group": "I-42d", "property": "point defect", "of": {"defect": "V on Zn's site"}, "method": {"name": "HSE06 supercell at one k-point, with the atoms held where r²SCAN left them after a search in PBEsol, and corrected for its size", "program": "VASP 6.6.1, with our DFT code for the band gap and the permittivities, and pydefect 0.10.1 for the correction", "known_error": "Twelve levels of V to Ni in five semiconductors, none an oxide or halide, lay 0.2 eV too near the valence band on average and up to 0.75."}, "notes": ["Charges from +3 to −3 were calculated, in a supercell of 64 atoms whose images lie 9.9 Å apart. There, at one mean-value k-point, away from Γ, VASP relaxed 38 defect structures with PBEsol, and then, with r²SCAN, the best at each charge that the defect held. A relaxation stops, often at its first step in the second functional, once it is predicted to gain under 4 meV more in the first or 8 meV in the second, and that gain is counted. One that runs out of steps may have up to 50 meV left. The size correction (after Kumagai and Oba) uses a static permittivity of 9.4 to 9.7 by axis.", "Where V has a partly filled d or f shell, its levels are less sure, since its structures and spins come from semilocal functionals, and a hybrid too can misplace such a shell.", "Only the nearest neighbours are listed, so longer bonds may be left out.", "The remaining notes are on the crystal's structure and ground state.", "The gap of an oxide of Zn, Cd, In or tetravalent Sn in r²SCAN is often half the real one."], "caution": "Some of these results are doubtful; see the notes after them.", "structure": {"cell": {"a": 4.958, "c": 9.901}, "sites": [["Zn", "8d", 0.1943, 0.25, 0.125], ["O", "4a", 0, 0, 0], ["S", "4b", 0, 0, 0.5]], "relaxed_in": "r²SCAN", "starting_structure": "a calculated one from the Open Quantum Materials Database"}, "values": {"host_band_gap_eV": 2.56, "stable_charges": [2, 1, 0], "transition_levels": [{"charges": "+2/+1", "above_valence_band_eV": 0.52, "below_conduction_band_eV": 2.03}, {"charges": "+1/0", "above_valence_band_eV": 2.44, "below_conduction_band_eV": 0.12}]}, "ground_state": {"method": "r²SCAN", "program": "our DFT code", "energy_above_hull_meV_per_atom": 65, "magnetic_order": "none"}, "notes_on_the_results": {"notes": ["VASP then ran HSE06 on seven of the defect's structures and on the perfect cell, with the atoms held. Those are the states that were stable in r²SCAN or might become so, with any other spin that lay lowest in PBEsol but that neither of the two could hold, and the hybrid hasn't tested any other charge. The valence-band top is the perfect cell's highest level, moved by r²SCAN's step from its k-point to the true top, and the gap of 2.6 eV is HSE06's by our DFT code.", "As the Fermi level rises through the gap, the defect's charge goes from +2 to +1, then 0. (+2/+1) lies 0.52 eV above the valence-band top and 2.03 eV below the conduction-band bottom. (+1/0) lies 2.44 eV above the valence-band top and 0.12 eV below the conduction-band bottom. No negative state was found to be stable in the gap.", "Counting from the valence-band top, the study from r²SCAN's energies, in the same gap, has (+3/+2) at 0.08 eV; (+2/+1) at 0.89 eV; (+1/0) at 2.54 eV.", "At a charge of +2, with one unpaired electron and 88% of the atoms' spin on one V, it has 2 O at 1.80 Å and 2 S at 2.28 Å, where Zn had 2 O at 2.00 Å and 2 S at 2.32 Å. At a charge of +1, with two unpaired electrons and 94% of the atoms' spin on one V, it has 2 O at 1.92 Å and 2 S at 2.35 Å, where Zn had 2 O at 2.00 Å and 2 S at 2.32 Å. At a charge of 0, with three unpaired electrons and 95% of the atoms' spin on one V, it has 2 O at 2.06 Å and 2 S at 2.42 Å, where Zn had 2 O at 2.00 Å and 2 S at 2.32 Å.", "In HSE06 some of the charge is in a band at a charge of −1, −2 and −3, so those are left out.", "At a charge of +3, HSE06 leaves a force of 0.8 eV/Å, net of any in the perfect cell, on an atom of a localised state that misses being stable by 0.41 eV, so that state might gain up to some tenths of an eV by relaxing.", "HSE06 often makes so wide a gap too narrow, by a few tenths of an eV or, in the widest, by over 2 eV, so levels may lie further from one edge or both than is given, and one just inside the true gap may be missed."]}, "run_times": {"this_property": ["Our DFT code, r²SCAN single point (8 atoms, 75 k-points): 6 s on 4 vCPUs (Intel Xeon).", "Our DFT code, HSE06 single point with band energies (8 atoms, 75 k-points, bands at 1 k-point): 17 s on 16 vCPUs (AMD EPYC).", "Our DFT code, r²SCAN single point with band energies (8 atoms, 147 k-points, bands at 4 k-points): 8 s on 4 vCPUs (AMD EPYC).", "Our DFT code, r²SCAN DFPT Γ-point phonons, permittivity and Born charges with their ground state (8 atoms, 128 k-points, 432-point k-mesh for the density and further k-points of its own for the field's response): 28 s on 16 vCPUs (AMD EPYC).", "pydefect, finite-size charge corrections, 49 runs: 2 to 3 s each on 4 vCPUs, summing to 1.8 min.", "Its runs, timed or not, include those on the perfect crystal, and the semilocal search for the defect's structures."]}}